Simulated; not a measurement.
{"formula": "Sc2GaN", "space_group": "R-3m", "property": "electron–phonon coupling and superconductivity", "method": {"name": "Harmonic phonons and their coupling to the electrons by linear response in r²SCAN, without spin–orbit coupling, and then the isotropic Eliashberg equations, with an assumed μ* of 0.13, the conventional value (arXiv:cond-mat/9604124), which we take at the phonons' root mean square energy", "program": "dft", "known_error": "In our tests on 39 superconductors it gave 0.3 to 5.5 times the measured transition temperature, and typically 1.3 times, on 20 its λ was typically 1.5 times the value inferred from experiment, and a few metals that hardly superconduct, or don't, got transitions of up to 12 K."}, "notes": ["The mesh of phonons stands for a supercell 12 Å wide. The electrons' smearing of 0.4 eV, with which the phonons were calculated, can hide a weak charge-density wave. For the sums over the Fermi surface, the phonons and their coupling were interpolated onto a much denser mesh.", "Our own script gets the gap at 0 K, which is Δ and not 2Δ, from the isotropic transition by Mitrović's fit, the coherence length from that gap, and the penetration depth from λ and the plasma energy, as means over directions for a crystal without defects."], "caution": "Some of these results are doubtful; see the notes after them.", "structure": {"cell": {"a": 3.225, "c": 20.847}, "sites": [["Sc", "6c", 0, 0, 0.2258], ["Ga", "3a", 0, 0, 0], ["N", "3b", 0, 0, 0.5]], "relaxed_in": "r²SCAN", "starting_structure": "a guess, made by putting other elements into a known structure and scaling its cell"}, "values": {"electron_phonon_coupling_lambda": 0.51, "lambda_by_the_element_that_moves": {"Sc": 0.18, "Ga": 0.27, "N": 0.07}, "three_lowest_branches_share_of_lambda_percent": 59, "most_strongly_coupled_share_of_the_zone_that_gives_half_of_lambda_percent": 40, "superconducting_temperature_K": 1.1, "superconducting_temperature_at_other_mu_star_K": {"0.10": 1.9, "0.16": 0.59}, "superconducting_temperature_anisotropic_K": 1.9, "superconducting_temperature_by_mcmillans_formula_K": 1.5, "superconducting_temperature_by_allen_and_dynes_formula_K": 1.5, "superconducting_gap_meV": 0.17, "gap_spread_percent": 130, "london_penetration_depth_nm": 53, "coherence_length_nm": 410, "sommerfeld_coefficient_with_phonon_enhancement_mJ_per_K2_per_mol_of_formula_units": 7.0, "states_of_both_spins_at_fermi_level_per_eV_per_atom": 0.49, "plasma_energy_eV": 4.6, "root_mean_square_fermi_speed_1e6_m_per_s": 0.5, "coupling_weighted_logarithmic_mean_phonon_energy_meV": 15, "coupling_weighted_root_mean_square_phonon_energy_meV": 27, "lambda_times_mean_square_phonon_energy_meV2": 380, "phonon_energy_below_which_half_of_lambda_lies_meV": 11, "highest_phonon_energy_meV": 64}, "ground_state": {"method": "r²SCAN", "program": "dft", "energy_above_hull_meV_per_atom": 86, "magnetic_order": "none"}, "notes_on_the_results": {"notes": ["The density of states is averaged over much less than 0.1 eV, and a mean over that range differs from it.", "The anisotropic transition temperature is from equations that let the gap vary over the Fermi surface, and follow the density of states away from the Fermi level. At a quarter of that temperature, the middle 90% of the states at the Fermi level have gaps of 0.13 to 0.43 meV, a spread of 130% of their mean.", "With an eighth of the points on the mesh for the Fermi surface, λ comes out within 1%, and the transition within 0.1 K. The full mesh's density of states is within 3% of the converged one. The phonons' own mesh wasn't refined. The phonons were calculated directly at none of the wavevectors that would double the primitive cell, so an instability there could be missed."]}, "run_times": {"this_property": ["r²SCAN single point (4 atoms, 196 k-points): 5 s on 4 vCPUs (AMD EPYC).", "r²SCAN relaxation (4 atoms, 722 k-points, 4 steps): 10 s on 4 vCPUs (AMD EPYC).", "r²SCAN relaxation (4 atoms, 4,096 k-points, 4 steps): 13 s on 16 vCPUs (AMD EPYC).", "r²SCAN DFPT electron–phonon coupling with its ground state, Boltzmann resistivity and Eliashberg equations (4 atoms, 675 k-points, 25-point q-mesh, 12,800-point fine k- and q-mesh): 23 min on 16 vCPUs (AMD EPYC).", "Together these used 6.3 vCPU-hours."]}}